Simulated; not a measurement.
{"formula": "Bi4InSe7", "space_group": "P-3m1", "property": "electron–phonon coupling and superconductivity", "method": {"name": "An attempt at harmonic phonons and their coupling to the electrons by linear response in r²SCAN, without spin–orbit coupling, and then at the isotropic Eliashberg equations, with an assumed μ* of 0.13, the conventional value (arXiv:cond-mat/9604124), which we take at the phonons' root mean square energy", "program": "dft", "known_error": "In our tests, several metals that have been made had an imaginary phonon in PBEsol, and of the 48 that didn't, three had one in r²SCAN."}, "notes": ["The second relaxation and the linear response have no dispersion forces."], "caution": "Some of these results are doubtful; see the notes after them.", "structure": {"cell": {"a": 4.148, "c": 22.835}, "sites": [["Bi", "2d", "1/3", "2/3", 0.1587], ["Bi", "2d", "1/3", "2/3", 0.4155], ["In", "1a", 0, 0, 0], ["Se", "1b", 0, 0, 0.5], ["Se", "2c", 0, 0, 0.2257], ["Se", "2d", "1/3", "2/3", 0.6525], ["Se", "2d", "1/3", "2/3", 0.929]], "relaxed_in": "r²SCAN+rVV10", "starting_structure": "a calculated one from the Alexandria database"}, "values": {"electron_phonon_coupling_lambda": null, "superconducting_temperature_K": null}, "ground_state": {"method": "r²SCAN+rVV10", "program": "dft", "energy_above_hull_meV_per_atom": 39, "magnetic_order": "none"}, "notes_on_the_results": {"notes": ["No value is given. In r²SCAN it has an imaginary harmonic phonon, of 7.1i meV at q = (0.5, 0, 0) in the reciprocal axes of the cell that is given. The crystal may distort, or be held by its atoms' own motion, or the functional may be wrong. In that phonon, Se has 87% of the atoms' mean square displacement and Bi 13%. That displacement is 80% in the plane of a and b and 20% along c. Of the mean square motion between Se and its nearest neighbours (Bi and In), 49% is along the bonds and the rest across them. There were 2 runs, in which the phonons' mesh, the k-points and the Fermi surface's mesh stood for supercells of the following widths. At 13, 38 and 100 Å, some phonons came out imaginary between the calculated wavevectors, and λ was 10.92. At 17, 33 and 100 Å, a calculated phonon was imaginary, at 7.1i meV. The last run that gave numbers is the one at 13, 38 and 100 Å.", "The run's numbers follow all the same. They may be far off.", "The DFT code relaxed the crystal again in r²SCAN, where its volume is 3.9% larger, its cell's proportions change by 2% and its atoms move by up to 0.13 Å. Linear response gave its harmonic phonons and their coupling to the electrons, on a mesh that stands for a supercell 13 Å wide. The electrons' smearing of 0.4 eV, with which the phonons were calculated, can hide a weak charge-density wave. For the sums over the Fermi surface, the phonons and their coupling were interpolated onto a much denser mesh.", "Coupling: λ = 10.92, with 0.73 states per eV per atom at r²SCAN's Fermi level. The density of states is averaged over much less than 0.1 eV, and a mean over that range differs from it. The phonons that couple have a logarithmic mean of 3.7 meV and a root mean square of 5.4 meV, so λ⟨ω²⟩ = 324 meV². That product goes inversely as the mass of the atoms that move, so it weighs light atoms most, and compares the strength of scattering only between crystals of like masses. The highest phonon is 22.3 meV.", "Phonons under 3.6 meV give half of λ. Phonons this soft may be real, or too soft. In our test, r²SCAN gave Cd such phonons, and over twice its measured λ. By wavevector, the 16% of the zone that couples most strongly gives half. The three lowest of the 36 branches give 71%. By the atoms that move, Bi gives 2.14, In gives 0.55 and Se gives 8.23.", "Transition: the isotropic Eliashberg equations give 25.9 K with an assumed repulsion of μ* = 0.13 at the phonons' root mean square energy, 27.9 K with 0.10 and 24.0 K with 0.16. McMillan's formula gives 10.3 K, and Allen and Dynes's 26.1 K.", "The anisotropic equations, which let the gap vary over the Fermi surface as it can in a clean crystal, and follow the density of states away from the Fermi level, give 23.5 K. At a quarter of that temperature, the middle 90% of the states at the Fermi level have gaps of 7.61 to 8.55 meV, a spread of 12% of their mean.", "The coupling makes the electrons 1 + λ = 11.92 times as heavy, and with that their heat capacity over the temperature is γ = 246.17 mJ/(mol K²) per formula unit. The bands alone give a plasma energy of E = 1.6 eV and a Fermi speed of v = 0.20 × 10⁶ m/s, in the mean over directions. Without defects, the London penetration depth is then ħc√(1 + λ)/E = 414 nm. Mitrović's fit gives a superconducting gap of Δ = 6.2 meV for the isotropic transition, and so a coherence length of ħv/(πΔ(1 + λ)) = 0.579 nm.", "With an eighth of the points on the mesh for the Fermi surface, λ comes out 5% higher, and the transition 0.3 K higher. The density of states on the mesh for the Fermi surface is 6% above the converged one, so λ is probably about as much too high. The figure that is given for the states at the Fermi level is the converged one, and not the mesh's. These numbers are from the run at 13, 38 and 100 Å. The phonons were calculated directly at none of the wavevectors that would double the primitive cell, so an instability there could be missed. The usual correction of the interpolated phonons, from a finer mesh of k-points, couldn't be had, so they are interpolated plainly, which can put λ a fifth or more off.", "Its λ is over 1.3, and one so large is often overstated. In our test, three compounds with one got about two to four times the λ that measurements give. The Fermi level lies on a narrow peak, where the density of states is 137% above its mean over about 0.2 eV either way. The smeared phonons don't feel that peak, and scattering would wash it out, so λ may be too high. Spin–orbit coupling is left out, which may matter with Bi."]}, "run_times": {"this_property": ["r²SCAN single point (12 atoms, 36 k-points): 8 s on 4 vCPUs (Intel Xeon).", "r²SCAN relaxation, 2 runs (12 atoms): 18 s (144 k-points, 6 steps) and 18 s (288 k-points, 4 steps) on 16 vCPUs (Intel Xeon).", "r²SCAN DFPT electron–phonon coupling with its ground state, Boltzmann resistivity and Eliashberg equations (12 atoms, 243 k-points, 9-point q-mesh, 4,608-point fine k- and q-mesh): 85 min on 60 vCPUs (Intel Xeon).", "r²SCAN DFPT electron–phonon coupling with its ground state, Boltzmann resistivity and Eliashberg equations, stopped early after an imaginary phonon (12 atoms, 128 k-points, 16-point q-mesh): 5.8 min on 60 vCPUs (Intel Xeon).", "Together these used 91 vCPU-hours."]}}